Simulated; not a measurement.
{"formula": "Pb8Zn(BO3)6", "space_group": "R-3", "property": "Seebeck coefficient against doping and temperature", "of": {"carriers": "electrons"}, "method": {"name": "Boltzmann equation at a constant relaxation time, on HSE06's bands with spin–orbit coupling, as our own script fitted them to its levels and r²SCAN's", "program": "The DFT code and BoltzTraP2 26.3.1", "known_error": "In our only tests with gaps over 1 eV in r²SCAN, on three oxides and TiCoSb, whose gaps reach 2.2 eV, it fell short of all 14 measured coefficients, typically by a third."}, "notes": ["BoltzTraP2 interpolated the bands from 100 k-points that symmetry leaves distinct, and misses further points near the edges by about 1 meV.", "Each mass is that of one parabolic band with as many electrons and the same conductivity or Seebeck coefficient.", "The values without an axis are for grains of all orientations side by side.", "While one sign of carrier conducts, the coefficient depends on how the relaxation time changes with energy, and not on its length. The second set of values has scattering in proportion to the density of states, which in doped crystals missed measurements by more, nearly always falling short, and sometimes had the wrong sign.", "The highest power factor is sought among the dopings of 10¹⁷ to 10²¹ per cm³ that give the coefficient the carriers' own sign, and leave the Fermi level within 0.5 eV of the gap.", "Doping only moves the Fermi level in the static crystal's bands, which is crude at 10²¹ per cm³. Phonon drag and polarons are left out, and whether the crystal can be so doped or so heated isn't calculated.", "The remaining notes are on the crystal's structure and ground state.", "The gap in r²SCAN is typically 20 to 30% too narrow, by our tests.", "With spin–orbit coupling a gap in r²SCAN is usually too narrow, so it needn't be nearer the real one than the gap without."], "values": {"net_doping_per_cm3": [1e+18, 1e+19, 1e+20, 1e+21], "seebeck_coefficient_microvolt_per_K": {"300 K": [-674, -475, -278, -88], "600 K": [-720, -522, -323, -118], "900 K": [-740, -542, -342, -137]}, "seebeck_coefficient_with_scattering_by_density_of_states_microvolt_per_K": {"300 K": [-648, -450, -257, -106], "600 K": [-737, -539, -342, -153], "900 K": [-765, -567, -368, -167]}, "seebeck_coefficient_by_axis_microvolt_per_K": {"a": {"300 K": [-683, -485, -287, -94], "600 K": [-726, -527, -328, -122], "900 K": [-742, -543, -344, -136]}, "c": {"300 K": [-640, -442, -244, -53], "600 K": [-693, -494, -296, -98], "900 K": [-731, -533, -335, -143]}}, "conductivity_over_relaxation_time_1e18_per_ohm_m_s": {"300 K": [0.012, 0.12, 1.2, 9.7], "600 K": [0.0094, 0.094, 0.93, 7.9], "900 K": [0.0078, 0.078, 0.77, 6.8]}, "conductivity_over_relaxation_time_by_axis_1e18_per_ohm_m_s": {"a": {"300 K": [0.014, 0.14, 1.4, 12], "600 K": [0.012, 0.12, 1.2, 10], "900 K": [0.0099, 0.099, 0.98, 8.7]}, "c": {"300 K": [0.0082, 0.081, 0.77, 4.5], "600 K": [0.0048, 0.048, 0.46, 3.3], "900 K": [0.0036, 0.036, 0.36, 2.9]}}, "fermi_level_above_the_conduction_band_bottom_eV": {"300 K": [-0.15, -0.09, -0.03, 0.06], "600 K": [-0.34, -0.23, -0.1, 0.04], "900 K": [-0.55, -0.37, -0.19, 0.02]}, "conductivity_mass_in_electron_masses": {"300 K": [2.3, 2.3, 2.3, 2.9], "600 K": [3.0, 3.0, 3.0, 3.6], "900 K": [3.6, 3.6, 3.6, 4.2]}, "seebeck_mass_in_electron_masses": {"300 K": [4.0, 4.0, 4.0, 3.1], "600 K": [2.9, 2.9, 2.8, 2.2], "900 K": [2.2, 2.2, 2.2, 1.8]}, "highest_power_factor_over_relaxation_time_1e10_W_per_m_K2_s": {"300 K": 12, "600 K": 14, "900 K": 15}, "doping_at_that_power_factor_per_cm3": {"300 K": 3e+20, "600 K": 4e+20, "900 K": 5e+20}, "seebeck_coefficient_at_that_power_factor_microvolt_per_K": {"300 K": -178, "600 K": -192, "900 K": -197}, "gap_of_these_bands_eV": 3.89}, "structure": {"cell": {"a": 9.59, "c": 18.251}, "sites": [["Pb", "6c", 0, 0, 0.1907], ["Pb", "18f", 0.0333, 0.2695, 0.5853], ["Zn", "3a", 0, 0, 0], ["B", "18f", 0.0183, 0.6034, 0.5724], ["O", "18f", 0.0081, 0.3999, 0.129], ["O", "18f", 0.03, 0.187, 0.072], ["O", "18f", 0.0663, 0.5596, 0.4138]], "relaxed_in": "r²SCAN", "starting_structure": "a calculated one from the Materials Cloud three-dimensional crystals database, as copied in the data set Massive Atomic Diversity"}, "ground_state": {"method": "r²SCAN", "program": "dft", "energy_above_hull_meV_per_atom": 6, "magnetic_order": "none"}, "notes_on_the_results": {"notes": ["The bands are r²SCAN's, corrected by a fit to HSE06's own levels at 33 k-points. Near the edges the fit misses a point that is left out of it by about 8 meV, on average.", "The bands have a gap of 3.89 eV, against a gap of 3.19 eV in r²SCAN with spin–orbit coupling.", "Within 0.3 eV of their bottom, the conduction bands have minima at the zone-boundary point k = (0.5, 0, 0.5) (3 valleys) and at the zone-boundary point k = (0.5, 0, 0.5) (3 valleys, 0.28 eV higher). Here k is in the reciprocal axes of the conventional cell. Valleys with a barrier of under 15 meV between them count as one."]}, "run_times": {"this_property": ["r²SCAN+SOC single point with band energies, 5 runs (33 atoms, 3×3×3 k-mesh): from 15 s (bands at 3 k-points) to 95 s (bands at 62 k-points) on 16 vCPUs (Intel Xeon), summing to 3.9 min.", "Gaussian-process model of a hybrid's correction to the bands, 3 runs: 1 to 2 s each on 4 vCPUs (AMD EPYC), summing to 5 s.", "HSE06+SOC single point with band energies, 5 runs (33 atoms, 9 k-points, bands at 6 k-points, light settings): 2.4 to 5.1 min each on 32 vCPUs (Intel Xeon), summing to 17 min.", "BoltzTraP2, band interpolation and Boltzmann transport (33 atoms, 17 bands, 100 irreducible k-points): 3 s on 4 vCPUs (AMD EPYC).", "BoltzTraP2, band interpolation and search for valleys (33 atoms, 17 bands, 100 irreducible k-points): 2 s on 4 vCPUs (AMD EPYC).", "Together these used 10 vCPU-hours."]}}